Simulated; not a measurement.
{"formula": "Ca5Sn3", "space_group": "I4/mcm", "property": "magnetic ordering temperature, exchange couplings and magnons", "method": {"name": "r²SCAN linear response, with a classical Monte Carlo", "program": "The DFT code and UppASD 6.0.2"}, "notes": ["The spins are turned slightly, with all the electrons free to relax, and the energy is mapped on E = −Σ J e·e over pairs of unit vectors, so a positive J favours parallel spins.", "The Curie–Weiss temperature is much rougher than an ordering temperature, and can have the wrong sign where couplings compete.", "A coupling's neighbours are the number of such pairs that an atom of its first site has, on average.", "An element's sites are numbered as they come in the structure.", "The values leave out spin–orbit coupling."], "caution": "Some of these results are doubtful; see the notes after them.", "values": {"curie_temperature_K": 59, "mean_field_temperature_K": 80, "curie_weiss_temperature_K": 80, "model_keeps_the_order": true, "magnon_bandwidth_meV": 226, "spin_wave_stiffness_meV_Å2": 752, "exchange_stiffness_pJ_per_m": 0.74, "mean_spins_with_what_they_induce_μB": {"Sn2": 0.3}, "chief_couplings": [{"pair": "Sn2–Sn2", "distance_Å": 4.56, "neighbours": 2, "J_meV": 4.6}, {"pair": "Sn2–Sn2", "distance_Å": 5.01, "neighbours": 4, "J_meV": 2.4}, {"pair": "Sn2–Sn2", "distance_Å": 5.55, "neighbours": 1, "J_meV": -0.39}, {"pair": "Sn2–Sn2", "distance_Å": 6.25, "neighbours": 2, "J_meV": -0.64}, {"pair": "Sn2–Sn2", "distance_Å": 6.7, "neighbours": 4, "J_meV": -0.47}, {"pair": "Sn2–Sn2", "distance_Å": 9.16, "neighbours": 8, "J_meV": 1.04}, {"pair": "Sn2–Sn2", "distance_Å": 9.16, "neighbours": 4, "J_meV": -0.25}]}, "structure": {"cell": {"a": 12.541, "c": 6.249}, "sites": [["Ca", "4b", 0, 0.5, 0.25], ["Ca", "16k", 0.0838, 0.2125, 0], ["Sn", "4a", 0, 0, 0.25], ["Sn", "8h", 0.1564, 0.6564, 0]], "relaxed_in": "r²SCAN", "starting_structure": "a calculated one from the Alexandria database"}, "ground_state": {"method": "r²SCAN", "program": "dft", "energy_above_hull_meV_per_atom": 40, "magnetic_order": "ferromagnetic", "kind_of_order_is_decided_in_this_method": false}, "notes_on_the_results": {"notes": ["No d or f shell in it has a moment of over 0.25 μB, so the model takes the atoms with the largest moments for its spins. Such moments needn't act as rigid spins, so its temperatures may be far off.", "In this calculation it is a metal. The moment on Ca1 (0.10 μB) counts as induced, and not as a spin. Induced moments are by Hirshfeld's partitioning.", "All of one atom's couplings add up to: Sn2 +20.6 meV. The model fades them out between 12 and 24 Å, and each sum is of the faded ones, though the chief couplings are given whole.", "In the model this order is stable against every small turn, so no spiral, canting or other order lies lower.", "Moments this small change their size as they turn, which the model leaves out, so the temperatures may be wrong by a factor of two or more. Couplings that oppose this order cancel 31% of those that favour it. The Monte Carlo's figure is sensitive to errors in that share.", "The magnons are from linear spin-wave theory without anisotropy. Their stiffness is the geometric mean of three principal values that run from 610 to 1100 meV Å². The higher magnons would be broadened by the electrons' spin flips. The model holds these small moments at a fixed size, so its magnons may be far off.", "The response is on a k-mesh of 192 points, with a smearing of 0.1 eV.", "A metal's distant couplings converge slowly. In our test on 142 metals of up to 16 atoms, by the force theorem, a k-mesh 1.5 times as fine, with the couplings faded out by 36 Å, changed the mean-field temperature by a median 1%. It changed those stiffnesses and magnon speeds that we would give as values by a median 3%, and one in ten by over 14%, and it reversed the order's stability against small turns in 9 of the metals.", "The remaining notes are on the crystal's structure and ground state.", "Another structure of this formula, one from the Materials Project in space group I4/mcm too but with its atoms arranged differently, lies 34 meV per atom below the crystal.", "The magnetic order is undecided, since the lowest states are too close to rank with confidence. DFT often gives a metal weak moments that the real one lacks, so this one's may not be real."]}, "run_times": {"this_property": ["r²SCAN single point (16 atoms, 45 k-points, spin-polarised, light settings): 31 s on 4 vCPUs (Intel Xeon).", "r²SCAN single point with exchange couplings (16 atoms, 192 k-points, spin-polarised): 5.9 min on 16 vCPUs (Intel Xeon).", "UppASD, classical Heisenberg Monte Carlo temperature scan with the model's ground state and spin waves (4 spins and 938 couplings per cell, supercells of some thousands of spins): 4.7 min on 2 vCPUs (AMD EPYC).", "Together these used 1.8 vCPU-hours."]}}